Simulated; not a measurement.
{"film": "amorphous In–Ga–Zn oxide (In:Ga:Zn = 1:3:2)", "defect": "an oxygen vacancy", "method": "Plane-wave PAW DFT in VASP 6.6.1, with the potentials In_d, Ga_d_GW, Zn, O and H, at 450 eV, in a periodic amorphous cell of about 72 metal atoms, made self-consistent at the one k-point (¼, ¼, ¼). Each run begins with a rough one in PBEsol, which in a charged cell gives a BRMIX warning, as it starts from neutral atoms. Every run is a single point at a structure that r²SCAN relaxed in our DFT code, in a cell that a learned potential had quenched. A defect's structure is a minimum from a search about one site. It needn't be the lowest there, nor its charge the stable one. The cell has one defect for about 100 O, and a uniform background cancels any charge. Its O are matched to the perfect film's by the least movement, which also names any vacant site, and a distance from the defect is from the nearest of that site and its H. The O K edge is the absorption of X-rays by one O's 1s electron, in the dipole approximation, as the mean of three polarisations. The cell is made self-consistent, without spin, with a whole 1s electron or half of one taken from that O and from the cell, in the meta-GGA r²SCAN or LAK. With that density held, the empty levels are found at four special k-points. A line's energy is its level, plus the cost in total energy of the whole hole in the same functional, plus one constant for each method, which puts crystalline ZnO's highest peak at 537.6 eV, the median of seven published spectra, which span 1.1 eV. Lines are Gaussians, 1 eV wide at half height, and there are no vibrations or excitations of a second electron. Everything is for 528 to 548 eV. The edge is where the cross-section first reaches 0.25 Mb, the mean energy is weighted by it, and a peak is a maximum that stands out by 3% of the highest. An initial-state shift is the depth of r²SCAN's 1s level with no hole, less the mean in the perfect cell. For that, the levels of the half of the atoms that lie furthest from the defect are aligned with the perfect cell's. The O is the hydroxyl's, or at a vacancy the one within 4 Å whose level the vacancy changes most, up or down. It's compared with the O at the same site of the perfect film. A film's spectrum would be the mean over all its O. The initial-state shifts aren't corrected for the charged defect's periodic images or background. In, Ga and Zn count as bonded to O within 2.65, 2.35 and 2.5 Å, and to H within 2.45, 2.2 and 2.25, and H to O within 1.3.", "film's_making": "The film is modelled by 8 cubic, periodic and stoichiometric cells of 168 atoms, with no surface and no hydrogen of their own. A learned potential cooled each from a melt, at 10 K/ps from 1,900 to 700 K, at no pressure. r²SCAN relaxed the cells to zero pressure, though a cube keeps a shear stress of about 1 GPa, and aged them: it put a vacancy (neutral, and +2) or a proton at each O, or a hydride beside each metal atom, relaxed, undid that and relaxed again, and kept any form that was over 0.04 eV lower with no O–O or metal–metal bond. A wider search can still find lower ones. A sputtered or ALD film isn't made so, and its structure may differ.", "known_errors": "At three sites in r²SCAN with a whole hole, a 3×3×3 mesh in place of the four k-points changed the cross-section by 1% on average, and moved the edge and peaks by at most 0.1 eV, though a faint peak can come or go. No larger cell was tried, and no second code has repeated a spectrum.", "lab_check": "Six measured peaks of crystalline β-Ga₂O₃, In₂O₃ and Mg(OH)₂ were compared with our nearest ones. On the scale that we had fixed beforehand, from the highest peaks of ZnO and MgO, r²SCAN's with a whole hole were 1.0 eV off on average, or 30% of the peaks' spacing, which misses our bar of 15%. That matched different peaks of MgO, so after seeing the spectra we set the scale here on ZnO alone. On it the miss is 0.5 eV (15%) with a whole hole in either functional, which is no fresh test. Half a hole does as well on the oxides, but gives no separate first peak in the hydroxide. The heights weren't checked, and we found no measured spectrum of a film like these or of a defect.", "series": "O K edges: oxygen vacancies in amorphous In–Ga–Zn oxide (In:Ga:Zn = 1:3:2)", "cell": {"name": "cell 4, site 157", "atoms_with_no_defect": "In12 Ga36 Zn24 O96", "side_Å": 12.92, "film's_density_g/cm³": 5.48}, "charge": "+2", "metals_about_the_vacant_site_in_the_perfect_film": "GaZn2", "atoms_within_4_Å_of_the_defect_or_described_below,_by_their_numbers_in_this_cell,_xyz_in_Å": "the vacant site: 0.00 0.00 0.00; O 76: -1.37 1.75 0.69; Zn 63: -0.41 1.07 2.11; Zn 51: -2.28 1.03 -0.76; Ga 34: 1.62 -1.07 -1.99; O 164: 0.05 -1.98 -2.24; O 99: 2.21 -1.99 -0.44; O 98: 0.01 2.17 -2.09; O 118: -2.17 0.02 -2.40; O 111: 2.48 0.52 -2.14; O 140: 2.21 2.52 -0.08; Ga 27: -1.74 -1.76 -2.26; Ga 12: 1.79 2.18 -1.85; O 81: -0.40 -0.29 3.42; Ga 45: 3.00 -1.60 1.25; O 103: -2.63 -2.43 -0.78; O 139: 0.85 2.51 2.54; O 115: 1.79 -2.02 2.59; Zn 65: -0.89 1.11 -3.48; O 75: -3.80 0.03 0.10; O 82: -2.52 -1.94 2.10; Zn 67: 0.99 3.61 0.95", "O": "atom 164", "is": "the most changed O within 4 Å", "neighbours_(and_how_many_O_each_metal_has)": "Ga at 1.80 Å (4 O), Ga at 1.83 Å (4 O), Ga at 2.34 Å (5 O)", "from_the_defect_Å": 2.99, "in_the_perfect_film": "Ga at 1.85 Å (4 O), Ga at 1.89 Å (4 O), Ga at 1.96 Å (5 O)", "moved_from_there_Å": 0.2, "initial-state_shift_in_r²SCAN_eV": 0.0, "of_which_the_change_from_the_perfect_film_eV": -0.56, "absorption_in_the_perfect_film": {"cross-section_in_Mb_at_every_0.5_eV_from_528_eV": {"r²SCAN, whole hole": "0.00 0.00 0.00 0.00 0.00 0.00 0.00 0.01 0.04 0.11 0.24 0.50 0.76 0.95 1.10 1.16 1.06 1.00 1.14 1.18 0.99 0.85 0.73 0.67 0.68 0.55 0.43 0.38 0.40 0.41 0.38 0.36 0.35 0.36 0.37 0.36 0.33 0.31 0.31 0.29 0.26", "r²SCAN, half a hole": "0.00 0.00 0.00 0.00 0.00 0.00 0.00 0.02 0.05 0.12 0.24 0.39 0.55 0.70 0.86 0.94 0.94 1.01 1.24 1.44 1.39 1.20 0.97 0.96 0.98 0.85 0.66 0.57 0.56 0.53 0.49 0.45 0.44 0.45 0.45 0.43 0.40 0.39 0.36 0.31 0.31", "LAK, whole hole": "0.00 0.00 0.00 0.00 0.00 0.00 0.00 0.01 0.06 0.13 0.27 0.52 0.76 0.92 1.06 1.13 1.07 1.03 1.11 1.08 0.93 0.81 0.66 0.61 0.63 0.53 0.43 0.39 0.40 0.42 0.38 0.36 0.35 0.35 0.36 0.35 0.33 0.30 0.30 0.28 0.26"}, "peaks_in_eV_(and_Mb)": {"r²SCAN, whole hole": "535.4 (1.16), 537.3 (1.20)", "r²SCAN, half a hole": "537.6 (1.45), 539.8 (0.99)", "LAK, whole hole": "535.5 (1.13), 537.2 (1.13)"}, "edge_eV": {"r²SCAN, whole hole": 533.02, "r²SCAN, half a hole": 533.04, "LAK, whole hole": 532.94}, "mean_energy_eV": {"r²SCAN, whole hole": 538.77, "r²SCAN, half a hole": 539.3, "LAK, whole hole": 538.73}}, "absorption_with_the_defect": {"cross-section_in_Mb_at_every_0.5_eV_from_528_eV": {"r²SCAN, whole hole": "0.00 0.00 0.00 0.00 0.00 0.01 0.06 0.17 0.31 0.53 0.80 0.92 0.83 0.76 0.74 0.66 0.66 0.76 0.83 0.77 0.69 0.70 0.74 0.70 0.63 0.56 0.45 0.41 0.39 0.36 0.36 0.37 0.37 0.41 0.41 0.39 0.40 0.44 0.44 0.42 0.43", "r²SCAN, half a hole": "0.00 0.00 0.00 0.00 0.00 0.01 0.06 0.15 0.30 0.48 0.67 0.82 0.85 0.83 0.74 0.68 0.72 0.82 0.95 0.89 0.82 0.89 0.95 0.95 0.87 0.71 0.62 0.55 0.46 0.44 0.44 0.43 0.46 0.49 0.47 0.46 0.49 0.50 0.50 0.50 0.49", "LAK, whole hole": "0.00 0.00 0.00 0.00 0.00 0.02 0.11 0.22 0.35 0.57 0.80 0.85 0.76 0.74 0.72 0.64 0.66 0.76 0.81 0.76 0.68 0.65 0.68 0.66 0.60 0.53 0.44 0.41 0.39 0.35 0.34 0.36 0.36 0.40 0.40 0.38 0.39 0.44 0.44 0.42 0.42"}, "peaks_in_eV_(and_Mb)": {"r²SCAN, whole hole": "533.4 (0.92), 537.0 (0.83), 539.0 (0.74), 544.8 (0.42)", "r²SCAN, half a hole": "534.0 (0.85), 537.1 (0.96), 539.3 (0.96), 544.6 (0.49)", "LAK, whole hole": "533.3 (0.86), 537.0 (0.81), 539.1 (0.69), 544.7 (0.41), 546.7 (0.44)"}, "edge_eV": {"r²SCAN, whole hole": 531.79, "r²SCAN, half a hole": 531.83, "LAK, whole hole": 531.64}, "mean_energy_eV": {"r²SCAN, whole hole": 538.78, "r²SCAN, half a hole": 539.13, "LAK, whole hole": 538.7}}, "change_from_the_perfect_film_eV": {"edge": {"r²SCAN, whole hole": -1.23, "r²SCAN, half a hole": -1.2, "LAK, whole hole": -1.3}, "mean energy": {"r²SCAN, whole hole": 0.01, "r²SCAN, half a hole": -0.17, "LAK, whole hole": -0.03}}, "run_times": ["r²SCAN ground state, with core levels and field gradients, in VASP, 2 runs (167 to 168 atoms): 741 to 820 s each on 16 vCPUs (Intel Xeon).", "r²SCAN single point with a core hole, and its absorption at that density, in VASP, 2 runs (167 to 168 atoms): 1,991 to 2,017 s each on 16 vCPUs (Intel Xeon).", "r²SCAN single point with half a core hole, and its absorption at that density, in VASP, 2 runs (167 to 168 atoms): 2,262 to 2,916 s each on 16 vCPUs (AMD EPYC, Intel Xeon).", "LAK single point with a core hole, and its absorption at that density, in VASP, 2 runs (167 to 168 atoms): 1,563 to 1,929 s each on 16 vCPUs (AMD EPYC, Intel Xeon).", "LAK ground state, with core levels and field gradients, in VASP, 2 runs (167 to 168 atoms): 462 to 602 s each on 16 vCPUs (AMD EPYC, Intel Xeon)."]}